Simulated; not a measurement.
{"series": "the step Si–Si + H₂ → Si–H + H–Si, at the O vacancy of amorphous SiO₂ in a stack of SiO₂ on the polar faces of 4H-SiC, by its depth at interface 2, the C face, (000-1), of 4H-SiC under SiO₂", "what_changes": "its depth, and with it the local bonds and strain, which differ from site to site", "about": "These values are gathered from the members' own records, and the series may have further members that aren't given here. A pair of members is compared in the methods that have both. The methods disagree on it if two put it in opposite orders, each by more than any stated margin, and it's otherwise too close to tell if one is within that margin. Signs are counted likewise. A percentage is null where the mean size is within the margin. Agreement between methods doesn't show that they're right.", "quantities": [{"quantity": "the barrier from the start, in eV", "methods_and_checks": ["Plane-wave PAW DFT, with waves that fade out about a cutoff of 510 eV and end at 561, the one k-point (¼, ¼, ¼) and 0.01 eV of Gaussian smearing. A learned potential proposed each route, and r²SCAN and HSE06 each relaxed its ends and its elastic band, unless a member's note says otherwise. The other hybrids are single points on HSE06's path, and the other functionals on r²SCAN's. Each member has its own lowest route, so the partner atoms can differ, as well as what the series changes. A route has a start and an end. Each is this route's own local minimum, with the reactants or the products side by side, and their lowest form can lie well under it. A site alone was relaxed once from the clean stack's structure, with no search for lower forms. Against 10 measured activation energies of H₂'s reaction with dangling bonds and of the H's loss, with zero-point terms, HSE06 was 0.35 eV off on average (16% of their size). That missed our marks, but beat predicting no change between like cases. The others' mean misses were: HISS 0.36 eV (17%), r²SCAN 0.39 eV (18%). At the Si and Ge of a channel, its barriers counted from H₂ in the gas were on average 0.33 eV too low (21%), and its energies to free an H atom 0.48 eV too high (18%). Some of the measured barriers count from H₂ dissolved in the oxide, which could move that first error by 0.1 eV (6%) either way. Those are all in Si, SiGe, SiC or SiO₂, and no other material's, passivant's or step's energy was checked."], "members": [{"member": "at a depth of 2.6 Å (O275, which was bonded to four O)", "HSE06": 2.03, "HISS": 2.1, "r²SCAN": 2.02, "r²SCAN+rVV10": 2.03, "RPBE": 2.17}, {"member": "at a depth of 5.6 Å (O270, which was bonded to four O)", "HSE06": 2.48, "HISS": 2.59, "r²SCAN": 2.44, "r²SCAN+rVV10": 2.45, "RPBE": 2.64}], "agreement": {"margin": 0.05, "all methods": {"on_each_member's_sign": {"agree": 2, "disagree": 0}, "on_each_pair's_order": {"agree": 1, "disagree": 0}}, "HISS against HSE06": {"on_each_member's_sign": {"agree": 2, "disagree": 0}, "on_each_pair's_order": {"agree": 1, "disagree": 0}, "mean_difference": 0.09, "mean_absolute_difference_as_percent_of_the_mean_size": 4.0, "mean_absolute_difference_in_changes_between_members_as_percent_of_their_mean_size": 8.9}, "r²SCAN against HSE06": {"on_each_member's_sign": {"agree": 2, "disagree": 0}, "on_each_pair's_order": {"agree": 1, "disagree": 0}, "mean_difference": -0.025, "mean_absolute_difference_as_percent_of_the_mean_size": 1.1, "mean_absolute_difference_in_changes_between_members_as_percent_of_their_mean_size": 6.7}, "r²SCAN+rVV10 against HSE06": {"on_each_member's_sign": {"agree": 2, "disagree": 0}, "on_each_pair's_order": {"agree": 1, "disagree": 0}, "mean_difference": -0.015, "mean_absolute_difference_as_percent_of_the_mean_size": 0.7, "mean_absolute_difference_in_changes_between_members_as_percent_of_their_mean_size": 6.7}, "RPBE against HSE06": {"on_each_member's_sign": {"agree": 2, "disagree": 0}, "on_each_pair's_order": {"agree": 1, "disagree": 0}, "mean_difference": 0.15, "mean_absolute_difference_as_percent_of_the_mean_size": 6.7, "mean_absolute_difference_in_changes_between_members_as_percent_of_their_mean_size": 4.4}}}, {"quantity": "the reverse barrier, in eV", "methods_and_checks": ["Plane-wave PAW DFT, with waves that fade out about a cutoff of 510 eV and end at 561, the one k-point (¼, ¼, ¼) and 0.01 eV of Gaussian smearing. A learned potential proposed each route, and r²SCAN and HSE06 each relaxed its ends and its elastic band, unless a member's note says otherwise. The other hybrids are single points on HSE06's path, and the other functionals on r²SCAN's. Each member has its own lowest route, so the partner atoms can differ, as well as what the series changes. A route has a start and an end. Each is this route's own local minimum, with the reactants or the products side by side, and their lowest form can lie well under it. A site alone was relaxed once from the clean stack's structure, with no search for lower forms. Against 10 measured activation energies of H₂'s reaction with dangling bonds and of the H's loss, with zero-point terms, HSE06 was 0.35 eV off on average (16% of their size). That missed our marks, but beat predicting no change between like cases. The others' mean misses were: HISS 0.36 eV (17%), r²SCAN 0.39 eV (18%). At the Si and Ge of a channel, its barriers counted from H₂ in the gas were on average 0.33 eV too low (21%), and its energies to free an H atom 0.48 eV too high (18%). Some of the measured barriers count from H₂ dissolved in the oxide, which could move that first error by 0.1 eV (6%) either way. Those are all in Si, SiGe, SiC or SiO₂, and no other material's, passivant's or step's energy was checked."], "members": [{"member": "at a depth of 2.6 Å (O275, which was bonded to four O)", "HSE06": 3.48, "HISS": 3.89, "r²SCAN": 3.32, "r²SCAN+rVV10": 3.28, "RPBE": 2.9}, {"member": "at a depth of 5.6 Å (O270, which was bonded to four O)", "HSE06": 2.94, "HISS": 3.23, "r²SCAN": 2.88, "r²SCAN+rVV10": 2.88, "RPBE": 2.65}], "agreement": {"margin": 0.05, "all methods": {"on_each_member's_sign": {"agree": 2, "disagree": 0}, "on_each_pair's_order": {"agree": 1, "disagree": 0}}, "HISS against HSE06": {"on_each_member's_sign": {"agree": 2, "disagree": 0}, "on_each_pair's_order": {"agree": 1, "disagree": 0}, "mean_difference": 0.35, "mean_absolute_difference_as_percent_of_the_mean_size": 10.9, "mean_absolute_difference_in_changes_between_members_as_percent_of_their_mean_size": 22.2}, "r²SCAN against HSE06": {"on_each_member's_sign": {"agree": 2, "disagree": 0}, "on_each_pair's_order": {"agree": 1, "disagree": 0}, "mean_difference": -0.11, "mean_absolute_difference_as_percent_of_the_mean_size": 3.4, "mean_absolute_difference_in_changes_between_members_as_percent_of_their_mean_size": 18.5}, "r²SCAN+rVV10 against HSE06": {"on_each_member's_sign": {"agree": 2, "disagree": 0}, "on_each_pair's_order": {"agree": 1, "disagree": 0}, "mean_difference": -0.13, "mean_absolute_difference_as_percent_of_the_mean_size": 4.0, "mean_absolute_difference_in_changes_between_members_as_percent_of_their_mean_size": 25.9}, "RPBE against HSE06": {"on_each_member's_sign": {"agree": 2, "disagree": 0}, "on_each_pair's_order": {"agree": 1, "disagree": 0}, "mean_difference": -0.435, "mean_absolute_difference_as_percent_of_the_mean_size": 13.6, "mean_absolute_difference_in_changes_between_members_as_percent_of_their_mean_size": 53.7}}}, {"quantity": "the reaction energy, in eV", "methods_and_checks": ["Plane-wave PAW DFT, with waves that fade out about a cutoff of 510 eV and end at 561, the one k-point (¼, ¼, ¼) and 0.01 eV of Gaussian smearing. A learned potential proposed each route, and r²SCAN and HSE06 each relaxed its ends and its elastic band, unless a member's note says otherwise. The other hybrids are single points on HSE06's path, and the other functionals on r²SCAN's. Each member has its own lowest route, so the partner atoms can differ, as well as what the series changes. A route has a start and an end. Each is this route's own local minimum, with the reactants or the products side by side, and their lowest form can lie well under it. A site alone was relaxed once from the clean stack's structure, with no search for lower forms. Against 10 measured activation energies of H₂'s reaction with dangling bonds and of the H's loss, with zero-point terms, HSE06 was 0.35 eV off on average (16% of their size). That missed our marks, but beat predicting no change between like cases. The others' mean misses were: HISS 0.36 eV (17%), r²SCAN 0.39 eV (18%). At the Si and Ge of a channel, its barriers counted from H₂ in the gas were on average 0.33 eV too low (21%), and its energies to free an H atom 0.48 eV too high (18%). Some of the measured barriers count from H₂ dissolved in the oxide, which could move that first error by 0.1 eV (6%) either way. Those are all in Si, SiGe, SiC or SiO₂, and no other material's, passivant's or step's energy was checked."], "members": [{"member": "at a depth of 2.6 Å (O275, which was bonded to four O)", "HSE06": -1.44, "HISS": -1.8, "r²SCAN": -1.31, "r²SCAN+rVV10": -1.25, "RPBE": -0.73}, {"member": "at a depth of 5.6 Å (O270, which was bonded to four O)", "HSE06": -0.46, "HISS": -0.64, "r²SCAN": -0.44, "r²SCAN+rVV10": -0.43, "RPBE": -0.01}], "agreement": {"margin": 0.05, "all methods": {"on_each_member's_sign": {"agree": 1, "disagree": 0, "too_close_to_tell": 1}, "on_each_pair's_order": {"agree": 1, "disagree": 0}}, "HISS against HSE06": {"on_each_member's_sign": {"agree": 2, "disagree": 0}, "on_each_pair's_order": {"agree": 1, "disagree": 0}, "mean_difference": -0.27, "mean_absolute_difference_as_percent_of_the_mean_size": 28.4, "mean_absolute_difference_in_changes_between_members_as_percent_of_their_mean_size": 18.4}, "r²SCAN against HSE06": {"on_each_member's_sign": {"agree": 2, "disagree": 0}, "on_each_pair's_order": {"agree": 1, "disagree": 0}, "mean_difference": 0.075, "mean_absolute_difference_as_percent_of_the_mean_size": 7.9, "mean_absolute_difference_in_changes_between_members_as_percent_of_their_mean_size": 11.2}, "r²SCAN+rVV10 against HSE06": {"on_each_member's_sign": {"agree": 2, "disagree": 0}, "on_each_pair's_order": {"agree": 1, "disagree": 0}, "mean_difference": 0.11, "mean_absolute_difference_as_percent_of_the_mean_size": 11.6, "mean_absolute_difference_in_changes_between_members_as_percent_of_their_mean_size": 16.3}, "RPBE against HSE06": {"on_each_member's_sign": {"agree": 1, "disagree": 0, "too_close_to_tell": 1}, "on_each_pair's_order": {"agree": 1, "disagree": 0}, "mean_difference": 0.58, "mean_absolute_difference_as_percent_of_the_mean_size": 61.1, "mean_absolute_difference_in_changes_between_members_as_percent_of_their_mean_size": 26.5}}}, {"quantity": "the top's height over the separated reactants, with the site neutral, any molecule in the gas and any carrier at the band edge of 4H-SiC, in eV", "methods_and_checks": ["Plane-wave PAW DFT, with waves that fade out about a cutoff of 510 eV and end at 561, the one k-point (¼, ¼, ¼) and 0.01 eV of Gaussian smearing. A learned potential proposed each route, and r²SCAN and HSE06 each relaxed its ends and its elastic band, unless a member's note says otherwise. The other hybrids are single points on HSE06's path, and the other functionals on r²SCAN's. Each member has its own lowest route, so the partner atoms can differ, as well as what the series changes. A route has a start and an end. Each is this route's own local minimum, with the reactants or the products side by side, and their lowest form can lie well under it. A site alone was relaxed once from the clean stack's structure, with no search for lower forms. Against 10 measured activation energies of H₂'s reaction with dangling bonds and of the H's loss, with zero-point terms, HSE06 was 0.35 eV off on average (16% of their size). That missed our marks, but beat predicting no change between like cases. The others' mean misses were: HISS 0.36 eV (17%), r²SCAN 0.39 eV (18%). At the Si and Ge of a channel, its barriers counted from H₂ in the gas were on average 0.33 eV too low (21%), and its energies to free an H atom 0.48 eV too high (18%). Some of the measured barriers count from H₂ dissolved in the oxide, which could move that first error by 0.1 eV (6%) either way. Those are all in Si, SiGe, SiC or SiO₂, and no other material's, passivant's or step's energy was checked."], "members": [{"member": "at a depth of 2.6 Å (O275, which was bonded to four O)", "HSE06": 2.11, "HISS": 2.14, "r²SCAN": 2.05, "r²SCAN+rVV10": 1.97, "RPBE": 2.4}, {"member": "at a depth of 5.6 Å (O270, which was bonded to four O)", "HSE06": 2.54, "HISS": 2.61, "r²SCAN": 2.46, "r²SCAN+rVV10": 2.38, "RPBE": 2.85}], "agreement": {"margin": 0.05, "all methods": {"on_each_member's_sign": {"agree": 2, "disagree": 0}, "on_each_pair's_order": {"agree": 1, "disagree": 0}}, "HISS against HSE06": {"on_each_member's_sign": {"agree": 2, "disagree": 0}, "on_each_pair's_order": {"agree": 1, "disagree": 0}, "mean_difference": 0.05, "mean_absolute_difference_as_percent_of_the_mean_size": 2.2, "mean_absolute_difference_in_changes_between_members_as_percent_of_their_mean_size": 9.3}, "r²SCAN against HSE06": {"on_each_member's_sign": {"agree": 2, "disagree": 0}, "on_each_pair's_order": {"agree": 1, "disagree": 0}, "mean_difference": -0.07, "mean_absolute_difference_as_percent_of_the_mean_size": 3.0, "mean_absolute_difference_in_changes_between_members_as_percent_of_their_mean_size": 4.7}, "r²SCAN+rVV10 against HSE06": {"on_each_member's_sign": {"agree": 2, "disagree": 0}, "on_each_pair's_order": {"agree": 1, "disagree": 0}, "mean_difference": -0.15, "mean_absolute_difference_as_percent_of_the_mean_size": 6.5, "mean_absolute_difference_in_changes_between_members_as_percent_of_their_mean_size": 4.7}, "RPBE against HSE06": {"on_each_member's_sign": {"agree": 2, "disagree": 0}, "on_each_pair's_order": {"agree": 1, "disagree": 0}, "mean_difference": 0.3, "mean_absolute_difference_as_percent_of_the_mean_size": 12.9, "mean_absolute_difference_in_changes_between_members_as_percent_of_their_mean_size": 4.7}}}]}